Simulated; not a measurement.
{"material": "amorphous Be₀.₆Nd₀.₄O₁.₂ on InP", "family": "amorphous insulators on silicon, germanium and other cubic channels", "design": {"channel": "InP", "host": "Be", "guest": "Nd", "share": 0.4, "nitrogen": 0}, "what": "one periodic stack of amorphous Be₀.₆Nd₀.₄O₁.₂ and InP(001), with two interfaces", "formula": "Be45In48Nd30O102P40", "method": "A stack is periodic, with two abrupt interfaces on InP(001), and has no native oxide, interlayer, hydrogen or fixed charge. Both of the channel's faces end in In. The insulator has just enough extra anions to take the electrons of the faces' cut bonds. The insulator was melted and quenched between the faces by the learned potential PET-MAD, with every mass set to 25 u, under restraints that keep the channel whole, its back bonds free of anions, the anions apart and the film unpolarised. Then r²SCAN relaxed it for up to about eight steps at one k-point, with the channel's inner planes held, and lined up the two sides by the potentials at their atoms. The insulator's edges are medians over 6 cells of the glass alone, which PET-MAD quenched and r²SCAN relaxed. They are from PBE0 with 1/ε∞ of exact exchange, in one snapshot of PET-MAD's zero-point and 300 K vibrations. The channel's edges are HSE06's at r²SCAN's lattice, with the valence edge raised as spin–orbit coupling raises r²SCAN's. The code is our DFT code, but for the channel's lattice and spin–orbit shift and the glass's ε∞, which are VASP's.", "check_against_measurements": {"summary": "This method failed its check, against internal photoemission from one group on 12 channels and photoemission from seven groups on silicon. Between channels, a change in the insulator's conduction edge over the channel's valence edge was 0.68 eV off (root mean square), where 0.5 was allowed and predicting no change gives 0.70. A change of insulator was 0.69 eV off for electrons, against 0.64, and 0.87 for holes, against 0.92. Without silica, both were about twice as far off as predicting no change. Against internal photoemission, the conduction edges of insulators other than silica lay 0.5 eV too low on silicon, on average, and 0.5 eV too high on germanium. Barriers for holes were 0.7 eV too high on average, and Al₂O₃'s and HfO₂'s on silicon 0.9 to 2.3 eV too high. Nine of the alloy channels weren't compared, SiGe among them. The channel's gap, which the barrier for electrons subtracts, is unchecked, as are the density, the permittivity and the bonds.", "properties": {}}, "known_limit": "Where our DFT code holds a lanthanide's 4f shell in the core, it uses pslibrary's PAW files with an added f projector. That projector was set by agreement with VASP, so a repeat in VASP isn't wholly independent.", "caveats": ["The potential feels no long-range field, and it sets where the ions near the interface end up, and so the interface's dipole. Melting eight pairs again in r²SCAN moved their mean barriers by up to 0.7 eV, and the standard errors leave that out.", "A stack has a gap if r²SCAN gives it over 0.3 eV at its one k-point. The others are averaged in, and the mean is unsound if they are the majority.", "The learned potential treated Nd as La. DFT has Nd with its 4f shell in the core, so the edges leave out any 4f levels.", "By our own rule, a cell is partly crystallised if its cations' strongest Bragg peak is over half a perfect crystal's. Glassy ones have 0.15 to 0.4 of it, and some lie between.", "The hybrid's gaps of these glasses can miss those of real films by about 2 eV either way. Silica's is 9.9 eV against a measured 8.9 (Afanas'ev and Stesmans, 2000)."], "this_stack": {"electron_barrier_ev": 2.234, "hole_barrier_ev": 2.452, "r2scan_gap_at_one_k_point_ev": 1.764}, "mean_of_all_stacks": {"electron_barrier_ev": 2.689, "hole_barrier_ev": 1.997, "percent_with_a_gap": 100.0}, "partly_crystallised": false, "strongest_bragg_peak_of_the_cations": 0.135, "mean_atom_of_the_channel_faces": {"bonds_to_insulator_anions": 2.438, "bonds_to_insulator_cations": 0.125, "bonds_along_the_face": 0.0, "share_with_under_four_bonds": 0.0}, "largest_force_left_ev_angstrom": 0.323, "quench_ps": 14.1, "structure_from_learned_potential": {"lattice_angstrom": [[11.81, 0.0, 0.0], [0.0, 11.81, 0.0], [0.0, 0.0, 32.548]], "sites_fractional": [["In", 0.0034, 0.9876, 0.452], ["In", 0.2807, 0.2569, 0.4468], ["In", 0.0349, 0.5188, 0.4471], ["In", 0.2671, 0.7425, 0.4677], ["In", 0.5449, 0.0216, 0.4671], ["In", 0.7497, 0.2573, 0.4569], ["In", 0.5001, 0.4974, 0.4564], ["In", 0.7509, 0.7499, 0.4508], ["P", 0.1403, 0.3735, 0.405], ["P", 0.3978, 0.1149, 0.4106], ["P", 0.1449, 0.8704, 0.4124], ["P", 0.3773, 0.6286, 0.4113], ["P", 0.6283, 0.3776, 0.4094], ["P", 0.8834, 0.1329, 0.4126], ["P", 0.6254, 0.8848, 0.4106], ["P", 0.8821, 0.6229, 0.4086], ["In", 0.0029, 0.2523, 0.363], ["In", 0.2565, 0.0018, 0.3646], ["In", 0.0081, 0.7574, 0.3646], ["In", 0.2591, 0.5084, 0.362], ["In", 0.5041, 0.2515, 0.363], ["In", 0.7548, 0.0055, 0.3647], ["In", 0.5008, 0.7543, 0.3649], ["In", 0.7525, 0.5006, 0.363], ["P", 0.125, 0.125, 0.3175], ["P", 0.375, 0.375, 0.3175], ["P", 0.125, 0.625, 0.3175], ["P", 0.375, 0.875, 0.3175], ["P", 0.625, 0.125, 0.3175], ["P", 0.875, 0.375, 0.3175], ["P", 0.625, 0.625, 0.3175], ["P", 0.875, 0.875, 0.3175], ["In", 0.0, 0.0, 0.2721], ["In", 0.25, 0.25, 0.2721], ["In", 0.0, 0.5, 0.2721], ["In", 0.25, 0.75, 0.2721], ["In", 0.5, 0.0, 0.2721], ["In", 0.75, 0.25, 0.2721], ["In", 0.5, 0.5, 0.2721], ["In", 0.75, 0.75, 0.2721], ["P", 0.125, 0.375, 0.2268], ["P", 0.375, 0.125, 0.2268], ["P", 0.125, 0.875, 0.2268], ["P", 0.375, 0.625, 0.2268], ["P", 0.625, 0.375, 0.2268], ["P", 0.875, 0.125, 0.2268], ["P", 0.625, 0.875, 0.2268], ["P", 0.875, 0.625, 0.2268], ["In", 0.0, 0.25, 0.1814], ["In", 0.25, 0.0, 0.1814], ["In", 0.0, 0.75, 0.1814], ["In", 0.25, 0.5, 0.1814], ["In", 0.5, 0.25, 0.1814], ["In", 0.75, 0.0, 0.1814], ["In", 0.5, 0.75, 0.1814], ["In", 0.75, 0.5, 0.1814], ["P", 0.125, 0.125, 0.1361], ["P", 0.375, 0.375, 0.1361], ["P", 0.125, 0.625, 0.1361], ["P", 0.375, 0.875, 0.1361], ["P", 0.625, 0.125, 0.1361], ["P", 0.875, 0.375, 0.1361], ["P", 0.625, 0.625, 0.1361], ["P", 0.875, 0.875, 0.1361], ["In", 0.0027, 0.9975, 0.09], ["In", 0.2538, 0.2458, 0.0902], ["In", 0.9988, 0.5011, 0.0897], ["In", 0.2476, 0.7526, 0.0926], ["In", 0.5047, 0.9948, 0.0896], ["In", 0.7467, 0.2525, 0.0905], ["In", 0.5034, 0.4949, 0.0921], ["In", 0.7507, 0.7508, 0.0887], ["P", 0.1332, 0.3771, 0.0457], ["P", 0.3756, 0.1152, 0.0419], ["P", 0.132, 0.8756, 0.0433], ["P", 0.3714, 0.6195, 0.0528], ["P", 0.6192, 0.3721, 0.0423], ["P", 0.8729, 0.1244, 0.0453], ["P", 0.624, 0.8691, 0.0403], ["P", 0.8718, 0.623, 0.0412], ["In", 0.9957, 0.2626, 0.0051], ["In", 0.2897, 0.9617, 0.9957], ["In", 0.0131, 0.7414, 0.9998], ["In", 0.2489, 0.5143, 0.9984], ["In", 0.508, 0.2293, 0.9967], ["In", 0.738, 0.0125, 0.999], ["In", 0.4956, 0.7175, 0.0001], ["In", 0.7472, 0.4928, 0.9949], ["O", 0.5802, 0.9239, 0.8396], ["O", 0.4171, 0.715, 0.5079], ["Be", 0.7363, 0.4583, 0.8938], ["Be", 0.9996, 0.8216, 0.6699], ["O", 0.2465, 0.2845, 0.701], ["Nd", 0.272, 0.7217, 0.9223], ["Be", 0.9067, 0.221, 0.5832], ["O", 0.0295, 0.778, 0.5295], ["Nd", 0.4838, 0.742, 0.8362], ["Be", 0.4799, 0.1204, 0.6504], ["O", 0.6588, 0.1384, 0.4898], ["Nd", 0.0264, 0.0193, 0.9145], ["O", 0.1364, 0.0444, 0.642], ["O", 0.2808, 0.2388, 0.8926], ["Nd", 0.8183, 0.2561, 0.7398], ["O", 0.9817, 0.6423, 0.8155], ["O", 0.3841, 0.6862, 0.5917], ["Nd", 0.8947, 0.9549, 0.7547], ["Nd", 0.8117, 0.7187, 0.8446], ["O", 0.1252, 0.6256, 0.9705], ["O", 0.3711, 0.5008, 0.5472], ["O", 0.5651, 0.6607, 0.5561], ["O", 0.073, 0.0761, 0.7169], ["Be", 0.6515, 0.8105, 0.6509], ["Be", 0.5538, 0.2925, 0.8688], ["O", 0.7142, 0.7999, 0.9142], ["O", 0.6932, 0.4161, 0.9395], ["O", 0.7392, 0.8325, 0.7855], ["Nd", 0.1369, 0.1808, 0.7755], ["Be", 0.584, 0.2944, 0.6705], ["O", 0.1284, 0.9114, 0.5859], ["O", 0.1457, 0.6162, 0.4862], ["Be", 0.3551, 0.2639, 0.6764], ["O", 0.4045, 0.0572, 0.9276], ["Nd", 0.2442, 0.7422, 0.6434], ["O", 0.7145, 0.5985, 0.7908], ["O", 0.854, 0.921, 0.5434], ["O", 0.6089, 0.8572, 0.5138], ["O", 0.6875, 0.883, 0.6887], ["O", 0.1193, 0.3001, 0.8374], ["O", 0.7999, 0.3556, 0.8023], ["Nd", 0.2843, 0.4316, 0.8372], ["Nd", 0.3992, 0.8579, 0.7398], ["O", 0.9451, 0.6483, 0.8964], ["Be", 0.4617, 0.9161, 0.6414], ["O", 0.121, 0.86, 0.6893], ["Nd", 0.7067, 0.5314, 0.5316], ["Be", 0.9082, 0.8198, 0.5109], ["O", 0.6199, 0.6384, 0.4766], ["Nd", 0.4136, 0.4573, 0.6154], ["Nd", 0.1892, 0.8975, 0.8277], ["O", 0.3932, 0.8358, 0.9701], ["Be", 0.0512, 0.6469, 0.8595], ["O", 0.0131, 0.3288, 0.7421], ["O", 0.6273, 0.6326, 0.9659], ["Nd", 0.9798, 0.4415, 0.8146], ["O", 0.0944, 0.509, 0.7029], ["O", 0.9918, 0.188, 0.9469], ["Be", 0.0916, 0.6591, 0.5274], ["O", 0.0996, 0.584, 0.5655], ["O", 0.8908, 0.8596, 0.4661], ["Be", 0.8332, 0.1231, 0.8205], ["Be", 0.2266, 0.0001, 0.6062], ["Nd", 0.585, 0.9903, 0.9049], ["Nd", 0.0823, 0.2256, 0.6667], ["O", 0.3846, 0.5901, 0.9634], ["O", 0.2162, 0.4068, 0.9463], ["O", 0.8261, 0.5234, 0.5907], ["O", 0.8825, 0.1946, 0.6723], ["O", 0.7928, 0.2687, 0.6022], ["Nd", 0.0812, 0.5017, 0.6302], ["Be", 0.6678, 0.7296, 0.763], ["O", 0.538, 0.754, 0.7672], ["Nd", 0.4428, 0.1318, 0.8032], ["O", 0.8259, 0.1855, 0.8619], ["O", 0.0191, 0.4123, 0.4966], ["Nd", 0.5947, 0.428, 0.7978], ["O", 0.6703, 0.3493, 0.8668], ["O", 0.9449, 0.9101, 0.6361], ["O", 0.472, 0.3852, 0.8545], ["Be", 0.9877, 0.7751, 0.9032], ["Nd", 0.6075, 0.1877, 0.5588], ["Nd", 0.7974, 0.2396, 0.9305], ["O", 0.2077, 0.9519, 0.9379], ["O", 0.5621, 0.5751, 0.6313], ["O", 0.6828, 0.5876, 0.8881], ["O", 0.7987, 0.7346, 0.5225], ["O", 0.0364, 0.6976, 0.6447], ["Be", 0.8714, 0.3964, 0.5984], ["Be", 0.7925, 0.3146, 0.8487], ["O", 0.3544, 0.8758, 0.8796], ["O", 0.3634, 0.1803, 0.639], ["Be", 0.4051, 0.1802, 0.9083], ["O", 0.636, 0.1368, 0.9676], ["O", 0.7357, 0.0545, 0.7985], ["Nd", 0.1884, 0.4093, 0.534], ["O", 0.9113, 0.7987, 0.7066], ["O", 0.2283, 0.1879, 0.5042], ["O", 0.2098, 0.3261, 0.6037], ["O", 0.9318, 0.1337, 0.7884], ["Be", 0.9442, 0.0166, 0.548], ["O", 0.4232, 0.292, 0.9439], ["O", 0.9112, 0.3997, 0.6471], ["O", 0.2706, 0.5363, 0.6494], ["O", 0.3424, 0.9258, 0.6204], ["Nd", 0.4159, 0.8852, 0.5514], ["O", 0.7047, 0.3467, 0.6793], ["Be", 0.5198, 0.6857, 0.6042], ["Be", 0.9967, 0.4496, 0.7239], ["Be", 0.6162, 0.9878, 0.7096], ["Nd", 0.735, 0.5419, 0.6593], ["Nd", 0.5036, 0.4939, 0.9214], ["Be", 0.7348, 0.8576, 0.5303], ["O", 0.7124, 0.0868, 0.7167], ["O", 0.357, 0.3861, 0.4809], ["O", 0.2413, 0.8612, 0.5165], ["O", 0.9653, 0.3332, 0.5678], ["O", 0.5634, 0.9931, 0.7578], ["O", 0.5844, 0.1926, 0.6412], ["Be", 0.1642, 0.0988, 0.5306], ["Be", 0.5574, 0.7219, 0.5098], ["O", 0.0461, 0.8631, 0.7814], ["O", 0.8638, 0.4108, 0.8803], ["O", 0.9072, 0.8745, 0.8796], ["O", 0.9588, 0.8303, 0.9485], ["Be", 0.3141, 0.6278, 0.7849], ["O", 0.5371, 0.8117, 0.629], ["O", 0.5565, 0.4108, 0.5154], ["Be", 0.7928, 0.5922, 0.7523], ["O", 0.7981, 0.9996, 0.938], ["Be", 0.6824, 0.6778, 0.9249], ["O", 0.1424, 0.0813, 0.8567], ["O", 0.6001, 0.2289, 0.7722], ["O", 0.3164, 0.2713, 0.7914], ["Be", 0.4168, 0.6304, 0.548], ["Be", 0.2981, 0.2218, 0.597], ["O", 0.8932, 0.3871, 0.9767], ["Be", 0.7846, 0.775, 0.6937], ["Be", 0.117, 0.9884, 0.6863], ["Be", 0.8172, 0.2972, 0.6515], ["O", 0.5002, 0.0034, 0.6747], ["O", 0.6538, 0.029, 0.5863], ["O", 0.1105, 0.7657, 0.8787], ["Nd", 0.0253, 0.4806, 0.9265], ["O", 0.759, 0.7379, 0.6427], ["O", 0.2924, 0.7011, 0.7121], ["Nd", 0.7706, 0.0492, 0.6405], ["O", 0.8952, 0.5197, 0.7409], ["O", 0.3163, 0.7548, 0.7979], ["O", 0.2505, 0.0994, 0.5704], ["Be", 0.6563, 0.9388, 0.7987], ["O", 0.0543, 0.0239, 0.5181], ["O", 0.461, 0.3475, 0.6811], ["Be", 0.0404, 0.9806, 0.6144], ["O", 0.9472, 0.0966, 0.5861], ["O", 0.2022, 0.5576, 0.7795], ["O", 0.1169, 0.5296, 0.8662], ["O", 0.442, 0.0676, 0.52], ["Be", 0.3438, 0.1564, 0.5331], ["O", 0.8028, 0.3483, 0.5089], ["Be", 0.9263, 0.3615, 0.5221], ["Be", 0.8281, 0.8739, 0.9213], ["Be", 0.2937, 0.3149, 0.9315], ["Nd", 0.9112, 0.7429, 0.5926], ["Nd", 0.0752, 0.6966, 0.7448], ["Be", 0.1256, 0.8755, 0.5391], ["Be", 0.4275, 0.387, 0.5244], ["Be", 0.1764, 0.2063, 0.8648], ["O", 0.3043, 0.0045, 0.7796], ["Nd", 0.2917, 0.4773, 0.7197], ["O", 0.5138, 0.1719, 0.8758], ["O", 0.3922, 0.613, 0.8787], ["O", 0.4158, 0.5404, 0.7868], ["O", 0.3938, 0.2703, 0.5568], ["Be", 0.3218, 0.966, 0.9127], ["O", 0.7312, 0.6728, 0.721], ["Be", 0.6514, 0.1017, 0.7614]]}, "structure_after_r2scan": {"lattice_angstrom": [[11.81, 0.0, 0.0], [0.0, 11.81, 0.0], [0.0, 0.0, 32.548]], "sites_fractional": [["In", 0.9977, 0.9882, 0.455], ["In", 0.2737, 0.2543, 0.449], ["In", 0.0329, 0.5125, 0.4479], ["In", 0.2562, 0.744, 0.4678], ["In", 0.5463, 0.0191, 0.4736], ["In", 0.7414, 0.261, 0.4603], ["In", 0.4916, 0.4951, 0.4578], ["In", 0.7472, 0.7465, 0.4515], ["P", 0.1391, 0.3714, 0.4043], ["P", 0.3961, 0.1127, 0.4134], ["P", 0.1394, 0.8735, 0.4131], ["P", 0.3722, 0.6286, 0.4121], ["P", 0.6218, 0.3768, 0.4103], ["P", 0.878, 0.1351, 0.415], ["P", 0.623, 0.8857, 0.4125], ["P", 0.8796, 0.6192, 0.4094], ["In", 0.9996, 0.2497, 0.3638], ["In", 0.2562, 0.0021, 0.3656], ["In", 0.0056, 0.7557, 0.3655], ["In", 0.2583, 0.5074, 0.3622], ["In", 0.5001, 0.2479, 0.3642], ["In", 0.7533, 0.0047, 0.3661], ["In", 0.4995, 0.7533, 0.3661], ["In", 0.7494, 0.4977, 0.3637], ["P", 0.125, 0.125, 0.3175], ["P", 0.375, 0.375, 0.3175], ["P", 0.125, 0.625, 0.3175], ["P", 0.375, 0.875, 0.3175], ["P", 0.625, 0.125, 0.3175], ["P", 0.875, 0.375, 0.3175], ["P", 0.625, 0.625, 0.3175], ["P", 0.875, 0.875, 0.3175], ["In", 0.0, 0.0, 0.2721], ["In", 0.25, 0.25, 0.2721], ["In", 0.0, 0.5, 0.2721], ["In", 0.25, 0.75, 0.2721], ["In", 0.5, 0.0, 0.2721], ["In", 0.75, 0.25, 0.2721], ["In", 0.5, 0.5, 0.2721], ["In", 0.75, 0.75, 0.2721], ["P", 0.125, 0.375, 0.2268], ["P", 0.375, 0.125, 0.2268], ["P", 0.125, 0.875, 0.2268], ["P", 0.375, 0.625, 0.2268], ["P", 0.625, 0.375, 0.2268], ["P", 0.875, 0.125, 0.2268], ["P", 0.625, 0.875, 0.2268], ["P", 0.875, 0.625, 0.2268], ["In", 0.0, 0.25, 0.1814], ["In", 0.25, 0.0, 0.1814], ["In", 0.0, 0.75, 0.1814], ["In", 0.25, 0.5, 0.1814], ["In", 0.5, 0.25, 0.1814], ["In", 0.75, 0.0, 0.1814], ["In", 0.5, 0.75, 0.1814], ["In", 0.75, 0.5, 0.1814], ["P", 0.125, 0.125, 0.1361], ["P", 0.375, 0.375, 0.1361], ["P", 0.125, 0.625, 0.1361], ["P", 0.375, 0.875, 0.1361], ["P", 0.625, 0.125, 0.1361], ["P", 0.875, 0.375, 0.1361], ["P", 0.625, 0.625, 0.1361], ["P", 0.875, 0.875, 0.1361], ["In", 0.9998, 0.9996, 0.0894], ["In", 0.2529, 0.2463, 0.0891], ["In", 0.9968, 0.5016, 0.0886], ["In", 0.2487, 0.7517, 0.0921], ["In", 0.5031, 0.9968, 0.088], ["In", 0.7451, 0.2527, 0.0892], ["In", 0.5018, 0.4964, 0.0912], ["In", 0.7483, 0.7531, 0.0869], ["P", 0.1287, 0.3755, 0.0444], ["P", 0.3741, 0.1178, 0.0393], ["P", 0.1291, 0.8743, 0.0438], ["P", 0.3657, 0.6155, 0.0511], ["P", 0.6157, 0.3726, 0.0405], ["P", 0.8685, 0.1236, 0.0434], ["P", 0.6187, 0.8703, 0.0376], ["P", 0.8685, 0.6228, 0.0389], ["In", 0.99, 0.2634, 0.002], ["In", 0.2812, 0.9614, 0.995], ["In", 0.0133, 0.7414, 0.9979], ["In", 0.2409, 0.5106, 0.995], ["In", 0.5017, 0.2358, 0.9916], ["In", 0.7298, 0.0193, 0.9951], ["In", 0.4841, 0.7154, 0.9973], ["In", 0.742, 0.4915, 0.9917], ["O", 0.5593, 0.9372, 0.8363], ["O", 0.4052, 0.7176, 0.5076], ["Be", 0.7249, 0.461, 0.8914], ["Be", 0.9865, 0.8156, 0.6693], ["O", 0.2178, 0.291, 0.7027], ["Nd", 0.2633, 0.7224, 0.9196], ["Be", 0.8722, 0.2453, 0.5817], ["O", 0.0181, 0.7761, 0.5321], ["Nd", 0.4636, 0.7594, 0.8361], ["Be", 0.462, 0.1327, 0.6509], ["O", 0.6548, 0.1436, 0.4956], ["Nd", 0.0203, 0.0132, 0.9144], ["O", 0.1257, 0.0433, 0.6418], ["O", 0.267, 0.2401, 0.8889], ["Nd", 0.8041, 0.2591, 0.7378], ["O", 0.9689, 0.6445, 0.8153], ["O", 0.3697, 0.6939, 0.5907], ["Nd", 0.8795, 0.9564, 0.7565], ["Nd", 0.8009, 0.7141, 0.844], ["O", 0.1193, 0.6242, 0.967], ["O", 0.3623, 0.5026, 0.5484], ["O", 0.5518, 0.6649, 0.5561], ["O", 0.053, 0.0778, 0.7151], ["Be", 0.6409, 0.8198, 0.6486], ["Be", 0.538, 0.3005, 0.8649], ["O", 0.6945, 0.8058, 0.9076], ["O", 0.6841, 0.4182, 0.9368], ["O", 0.728, 0.833, 0.7867], ["Nd", 0.1209, 0.1933, 0.7706], ["Be", 0.5606, 0.3104, 0.6725], ["O", 0.1339, 0.8985, 0.5889], ["O", 0.1358, 0.6177, 0.4864], ["Be", 0.3297, 0.2716, 0.6791], ["O", 0.4001, 0.0613, 0.9236], ["Nd", 0.231, 0.7418, 0.6428], ["O", 0.701, 0.6026, 0.7895], ["O", 0.8403, 0.9193, 0.5446], ["O", 0.5957, 0.8618, 0.5148], ["O", 0.6784, 0.891, 0.6862], ["O", 0.1029, 0.2989, 0.8335], ["O", 0.7858, 0.3634, 0.7992], ["Nd", 0.2692, 0.4256, 0.8323], ["Nd", 0.3876, 0.8546, 0.7402], ["O", 0.9357, 0.6505, 0.8963], ["Be", 0.4556, 0.9244, 0.6408], ["O", 0.1073, 0.861, 0.6857], ["Nd", 0.6917, 0.5347, 0.5317], ["Be", 0.8988, 0.8217, 0.5124], ["O", 0.6087, 0.6392, 0.4771], ["Nd", 0.3974, 0.4576, 0.6168], ["Nd", 0.1775, 0.901, 0.8258], ["O", 0.3767, 0.8315, 0.9685], ["Be", 0.0424, 0.6479, 0.8583], ["O", 0.9953, 0.336, 0.7414], ["O", 0.6138, 0.6365, 0.9615], ["Nd", 0.9668, 0.4426, 0.813], ["O", 0.0807, 0.5168, 0.7015], ["O", 0.977, 0.1804, 0.9453], ["Be", 0.0814, 0.6572, 0.5281], ["O", 0.0895, 0.5765, 0.5645], ["O", 0.8867, 0.8588, 0.4671], ["Be", 0.8182, 0.1286, 0.8176], ["Be", 0.2238, 0.0025, 0.6075], ["Nd", 0.5793, 0.0094, 0.8995], ["Nd", 0.0669, 0.2211, 0.6645], ["O", 0.373, 0.5855, 0.9605], ["O", 0.1972, 0.4016, 0.9442], ["O", 0.8078, 0.5462, 0.5896], ["O", 0.867, 0.2126, 0.6676], ["O", 0.7612, 0.3022, 0.6005], ["Nd", 0.0625, 0.5041, 0.63], ["Be", 0.6551, 0.7283, 0.7646], ["O", 0.5265, 0.7549, 0.7685], ["Nd", 0.4337, 0.1294, 0.7991], ["O", 0.8039, 0.191, 0.8586], ["O", 0.0234, 0.4006, 0.4963], ["Nd", 0.5821, 0.4326, 0.796], ["O", 0.6548, 0.3582, 0.863], ["O", 0.9343, 0.9082, 0.6332], ["O", 0.4568, 0.3957, 0.8526], ["Be", 0.9805, 0.7769, 0.9023], ["Nd", 0.5906, 0.1915, 0.5647], ["Nd", 0.7939, 0.2454, 0.9267], ["O", 0.2015, 0.9605, 0.9372], ["O", 0.5435, 0.5761, 0.6304], ["O", 0.6744, 0.5904, 0.8851], ["O", 0.7865, 0.7348, 0.5218], ["O", 0.0222, 0.6975, 0.6421], ["Be", 0.848, 0.4192, 0.5986], ["Be", 0.7758, 0.32, 0.8451], ["O", 0.3382, 0.8775, 0.8777], ["O", 0.3388, 0.1861, 0.6424], ["Be", 0.3928, 0.1844, 0.9035], ["O", 0.6334, 0.1482, 0.9626], ["O", 0.7235, 0.0546, 0.7966], ["Nd", 0.1829, 0.4098, 0.5362], ["O", 0.898, 0.8048, 0.7061], ["O", 0.2198, 0.1859, 0.5061], ["O", 0.1877, 0.3261, 0.6041], ["O", 0.915, 0.1394, 0.7847], ["Be", 0.9206, 0.0261, 0.5494], ["O", 0.4122, 0.2986, 0.9392], ["O", 0.8824, 0.4239, 0.6476], ["O", 0.2525, 0.5409, 0.6467], ["O", 0.3359, 0.9312, 0.6207], ["Nd", 0.3993, 0.8805, 0.5528], ["O", 0.6831, 0.3596, 0.6819], ["Be", 0.5051, 0.6889, 0.6043], ["Be", 0.9842, 0.4578, 0.7234], ["Be", 0.6057, 0.995, 0.7065], ["Nd", 0.715, 0.5524, 0.659], ["Nd", 0.4945, 0.4998, 0.9172], ["Be", 0.7227, 0.8572, 0.5307], ["O", 0.7095, 0.0901, 0.715], ["O", 0.3473, 0.385, 0.4834], ["O", 0.2288, 0.8627, 0.5167], ["O", 0.9438, 0.3547, 0.5699], ["O", 0.5536, 0.9974, 0.7545], ["O", 0.5545, 0.2185, 0.6392], ["Be", 0.1513, 0.099, 0.5326], ["Be", 0.5446, 0.7235, 0.51], ["O", 0.0335, 0.8661, 0.781], ["O", 0.8526, 0.4117, 0.8779], ["O", 0.8957, 0.8722, 0.8786], ["O", 0.972, 0.8356, 0.9475], ["Be", 0.298, 0.6264, 0.7847], ["O", 0.5251, 0.8158, 0.6279], ["O", 0.5475, 0.4079, 0.5181], ["Be", 0.7824, 0.5976, 0.7515], ["O", 0.7815, 0.0024, 0.933], ["Be", 0.6675, 0.683, 0.921], ["O", 0.1255, 0.0773, 0.8564], ["O", 0.5908, 0.2317, 0.7696], ["O", 0.3008, 0.2646, 0.7905], ["Be", 0.4058, 0.6328, 0.5485], ["Be", 0.2808, 0.225, 0.599], ["O", 0.8892, 0.3874, 0.9724], ["Be", 0.7714, 0.7808, 0.6929], ["Be", 0.104, 0.989, 0.687], ["Be", 0.7926, 0.3155, 0.6509], ["O", 0.492, 0.0149, 0.6731], ["O", 0.6436, 0.0346, 0.5935], ["O", 0.1031, 0.7654, 0.8764], ["Nd", 0.016, 0.486, 0.9239], ["O", 0.7466, 0.744, 0.6415], ["O", 0.2864, 0.7053, 0.7092], ["Nd", 0.7776, 0.0475, 0.6409], ["O", 0.894, 0.5365, 0.7436], ["O", 0.3006, 0.7548, 0.7969], ["O", 0.2381, 0.1009, 0.5724], ["Be", 0.643, 0.9415, 0.797], ["O", 0.0404, 0.0251, 0.5226], ["O", 0.4322, 0.36, 0.6837], ["Be", 0.0515, 0.9487, 0.6204], ["O", 0.9, 0.1205, 0.5811], ["O", 0.1834, 0.5592, 0.7784], ["O", 0.1062, 0.5273, 0.8638], ["O", 0.4345, 0.0678, 0.5253], ["Be", 0.3332, 0.1553, 0.5361], ["O", 0.8, 0.3723, 0.5057], ["Be", 0.9214, 0.3743, 0.5224], ["Be", 0.8031, 0.883, 0.9132], ["Be", 0.2797, 0.3161, 0.9278], ["Nd", 0.891, 0.7393, 0.5918], ["Nd", 0.0503, 0.6948, 0.7477], ["Be", 0.1162, 0.8711, 0.5414], ["Be", 0.4184, 0.3888, 0.5266], ["Be", 0.1605, 0.2042, 0.8613], ["O", 0.2979, 0.9985, 0.7788], ["Nd", 0.2736, 0.4901, 0.7174], ["O", 0.4985, 0.1788, 0.8698], ["O", 0.3871, 0.624, 0.8778], ["O", 0.3943, 0.5336, 0.7826], ["O", 0.3798, 0.273, 0.5603], ["Be", 0.3137, 0.9698, 0.9109], ["O", 0.7187, 0.676, 0.7195], ["Be", 0.6422, 0.1038, 0.7591]]}, "definitions": "The barrier for holes is the channel's valence edge less the insulator's, and that for electrons is the insulator's conduction edge less the channel's. By our own rule, the glass's valence edge passes over one filled level for every 20 anions, which in oxides usually puts it 0.2 to 0.7 eV under the highest, and with nitrogen can put it further. Its conduction edge passes over up to as many empty levels that are spread over fewer than ten atoms.", "run_times": ["r²SCAN and HSE06 on the channel's crystal in our DFT code (8 atoms): 28 s on 16 vCPUs (AMD EPYC).", "melt, quench and vibrations of the glass with PET-MAD, 6 runs (121 atoms): 1,303 to 3,117 s each on 4 vCPUs (AMD EPYC, Intel Xeon).", "r²SCAN relaxation of the glass in our DFT code, 6 runs (121 atoms): 171 to 820 s each on 16 vCPUs (AMD EPYC, Intel Xeon).", "levels of the glass in our DFT code, once with HSE06 and twice with dielectric-dependent PBE0, 6 runs (121 atoms): 179 to 429 s each on 16 vCPUs (AMD EPYC, Intel Xeon).", "melt and quench of the insulator on the channel with PET-MAD, 10 runs (265 atoms): 615 to 1,478 s each on 16 vCPUs (AMD EPYC, Intel Xeon).", "r²SCAN relaxation of the stack in our DFT code, 10 runs (265 atoms): 274 to 364 s each on 16 vCPUs (AMD EPYC, Intel Xeon)."]}